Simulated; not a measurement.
{"formula": "PtAgAu14", "space_group": "Amm2", "property": "Bader charges", "method": {"name": "r²SCAN, with Bader's analysis of the density", "program": "our DFT code", "known_error": "In our tests on over 100 crystals, our DFT code's and VASP's mean charges of an element differed by 0.01 e in the median, and by about 0.3 e at most, in perchlorates, where our DFT code's match a calculation with all the electrons."}, "notes": ["A Bader charge is not an oxidation state: in a salt it's usually smaller, and in an alloy it also counts how the atoms share the space.", "Our own script averages the atoms' charges, and gives any maximum of the density on a bond between two like atoms of a non-metal or metalloid to those atoms.", "Electrons between the atoms, as in an electride, count as an atom's unless the density has a maximum there.", "The values leave out spin–orbit coupling."], "values": {"mean_charges_e": {"Pt": -0.18, "Ag": 0.31, "Au": -0.01}, "mean_basin_volumes_Å3": {"Pt": 17.9, "Ag": 14.9, "Au": 17.5}}, "structure": {"cell": {"a": 9.575, "b": 5.831, "c": 9.955}, "sites": [["Pt", "2a", 0, 0, 0], ["Ag", "2a", 0, 0, 0.5006], ["Au", "2b", 0.5, 0, 0.3382], ["Au", "2b", 0.5, 0, 0.8386], ["Au", "4c", 0.2464, 0, 0.1688], ["Au", "4c", 0.2503, 0, 0.6689], ["Au", "4d", 0, 0.2486, 0.7499], ["Au", "4e", 0.5, 0.2495, 0.0883], ["Au", "8f", 0.247, 0.2492, 0.9199]], "relaxed_in": "r²SCAN", "starting_structure": "a calculated one from the Alexandria database"}, "ground_state": {"method": "r²SCAN", "program": "our DFT code", "energy_above_hull_meV_per_atom": 11, "magnetic_order": "none"}, "run_times": {"this_property": ["Our DFT code, r²SCAN single point with Bader charges (16 atoms, 864 k-points): 2.3 min on 16 vCPUs (Intel Xeon)."]}}